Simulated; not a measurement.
{"formula": "Tl2AgCuBr6", "space_group": "P2_1/c", "property": "orbital make-up of the electronic states", "method": {"name": "r²SCAN+U+rVV10 (U = 3 eV on Cu), with Löwdin's projections of the states", "program": "our DFT code", "known_error": "In our tests on eleven compounds of Cr to Ni, VASP's U, which acts on other orbitals than our DFT code's, gave the d states 1 to 9 points more of the valence edge, in one made the lowest empty state another band's, and moved the d states' centre up by up to 0.4 eV and the anion's p down by up to 0.6 in the five where those were compared, while another choice of orbitals often changes a share by 10 to 60% of itself."}, "notes": ["Our DFT code projects the states on free atoms' orbitals, made orthogonal by Löwdin's method, and our own script averages over energy, so counts and shares are approximate.", "A shell's centre is the mean energy of the middle 80% of its filled states, over all its element's atoms, and its marks are the means around their 10% and 90% points. Its count includes its share of the bonds, so a formally empty shell has one too.", "Energies are from the Fermi level, and states are counted down to −12 eV, or −17 for Tl 6s, Tl 6p and Br 4p. A shell may have gaps between its marks, so its centre is a mean and needn't be a level. Weight in a distant band can pull a mark far out, and the centre too.", "The U lowers the filled states of the shell that it acts on and raises the empty ones, so these figures depend on its size.", "Densities of states are of both spins, and are converged to about 5%, except beside narrow peaks and in dips. Those at the Fermi level are averaged over about 0.1 eV, so beside a steep edge they take in its tail.", "The rest of the states lies in shells that aren't named, such as most elements' outer s, or in no orbital, as between the atoms. Most metals' empty p shells aren't projected on, so their neighbours' counts and shares take in part of that weight.", "These states are calculated without spin–orbit coupling, which would split Br 4p and Tl 6p."], "caution": "The crystal's structure or ground state is in some doubt; see the notes after the results.", "values": {"filled_shells": {"Tl 6s": {"electrons_per_atom": 2.0, "centre_eV": -3.74, "lower_mark_eV": -5.0, "upper_mark_eV": -1.0}, "Tl 6p": {"electrons_per_atom": 0.8, "centre_eV": null, "lower_mark_eV": null, "upper_mark_eV": -1.4}, "Ag 4d": {"electrons_per_atom": 9.6, "centre_eV": -3.79, "lower_mark_eV": -4.9, "upper_mark_eV": -1.8}, "Cu 3d": {"electrons_per_atom": 9.6, "centre_eV": -3.38, "lower_mark_eV": -4.5, "upper_mark_eV": -1.8}, "Br 4p": {"electrons_per_atom": 5.4, "centre_eV": -2.23, "lower_mark_eV": -4.7, "upper_mark_eV": -0.8}}, "states_at_the_fermi_level_per_eV_per_atom": 0.21, "mean_states_per_eV_per_atom_in_ranges_from_the_fermi_level": {"−1.5 to 0 eV": 1.04, "−0.3 to 0 eV": 0.18, "0 to 0.3 eV": 0.35, "0 to 1.5 eV": 0.13}, "shares_at_the_fermi_level_percent": {"Br 4p": 69, "Cu 3d": 14, "Ag 4d": 13, "Tl 6s": 1, "the rest": 3}, "states_at_the_fermi_level_per_eV_per_atom_of_its_element": {"Tl 6s": 0.006, "Tl 6p": 0.004, "Ag 4d": 0.26, "Cu 3d": 0.3, "Br 4p": 0.24}}, "structure": {"cell": {"a": 7.177, "b": 7.231, "c": 12.79, "beta": 122.63}, "sites": [["Tl", "4e", 0.2643, 0.0418, 0.7524], ["Ag", "2a", 0, 0, 0], ["Cu", "2d", 0.5, 0, 0.5], ["Br", "4e", 0.196, -0.008, 0.2373], ["Br", "4e", 0.2469, 0.6957, 0.0188], ["Br", "4e", 0.3235, 0.228, 0.0204]], "relaxed_in": "r²SCAN+U+rVV10 (U = 3 eV on Cu)", "starting_structure": "a calculated one from the Alexandria database"}, "ground_state": {"method": "r²SCAN+U+rVV10", "program": "our DFT code", "energy_above_hull_meV_per_atom": 29, "magnetic_order": "none"}, "notes_on_the_results": {"notes": ["Part of Tl 6p lies far down, among the s bands, which pull its lower mark down to −14.8 eV, and can pull its centre too, which comes out at −4.58 eV, so neither is given as a value.", "Within 1.5 eV of the Fermi level the density of states, per eV and atom and averaged over about 0.1 eV, is highest (1.99) at −1.30 eV. It stays above half of that from −1.68 to −0.78 eV, which reaches beyond those 1.5 eV. Within 1.5 eV of the Fermi level it is lowest (0.000) at the upper end of that range.", "The remaining notes are on the crystal's structure and ground state.", "The crystal comes out as a metal with its U, which suits insulators: a U favours moments, and an order of charges or orbitals that would open a gap can be missed."]}, "run_times": {"this_property": ["Our DFT code, r²SCAN+U+rVV10 single point with density of states (20 atoms, 100 k-points, 486-point k-mesh for the density of states): 3.8 min on 16 vCPUs (Intel Xeon)."]}}